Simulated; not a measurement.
{"formula": "Fe2P2O7", "space_group": "P2_1/c", "property": "altermagnetism and spin splitting", "method": {"name": "r²SCAN+U (U = 2.5 eV on Fe)", "program": "dft", "known_error": "Its classing of a given order agreed with a second analysis for all 137 antiferromagnets in our tests, so it is as sure as the calculated order and structure."}, "notes": ["The remaining notes are on the crystal's structure and ground state.", "In our tests on oxides, the gap in r²SCAN with a U missed measured ones by 0.5 eV on average, and was about as often too wide as too narrow.", "r²SCAN+U can choose the wrong magnetic order, or give one to a crystal that really has none."], "caution": "The crystal's structure or ground state is in some doubt; see the notes after the results.", "values": {"is_altermagnet": false, "largest_spin_moment_within_a_sphere_μB": 3.44, "best_other_order_less_best_altermagnet_meV_per_magnetic_atom": -3.6}, "structure": {"cell": {"a": 4.509, "b": 9.991, "c": 5.459, "beta": 97.06}, "sites": [["Fe", "4e", 0.3853, 0.1568, 0.5992], ["P", "4e", 0.1444, 0.6104, 0.3452], ["O", "2a", 0, 0, 0], ["O", "4e", 0.1114, 0.2004, 0.2603], ["O", "4e", 0.288, 0.5381, 0.1432], ["O", "4e", 0.3793, 0.6812, 0.524]], "relaxed_in": "r²SCAN+U (U = 2.5 eV on Fe)", "starting_structure": "a measured one from the Crystallography Open Database"}, "ground_state": {"method": "r²SCAN+U", "program": "dft", "energy_above_hull_meV_per_atom": 0, "magnetic_order": "antiferromagnetic"}, "notes_on_the_results": {"notes": ["In the calculated order, spins are parallel out to 3.30 Å, and opposed in all of the Fe–Fe pairs at 3.51 Å and in none at 4.51 Å. The real crystal's pattern can be another.", "It isn't an altermagnet, since an inversion takes one spin's atoms to the other's, which makes the two spins' bands the same at every k-point. Of the orders that were searched, the best altermagnet lies 3.6 meV per Fe higher. That compares the best order of each sort on the structure and k-points of the search's rougher runs, and so leaves out what each gains by relaxing.", "The remaining notes are on the crystal's structure and ground state.", "Its volume ends 7% larger than in the measured structure from which it began, which is beyond the usual error."]}}